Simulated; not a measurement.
{"formula": "Ba4SbP2", "space_group": "I-42d", "property": "Bader charges", "method": {"name": "r²SCAN+rVV10, with Bader's analysis of the density", "program": "our DFT code", "known_error": "In our tests on over 100 crystals, our DFT code's and VASP's mean charges of an element differed by 0.01 e in the median, and by about 0.3 e at most, in perchlorates, where our DFT code's match a calculation with all the electrons."}, "notes": ["A Bader charge is not an oxidation state: in a salt it's usually smaller, and in an alloy it also counts how the atoms share the space.", "Our own script averages the atoms' charges, and gives any maximum of the density on a bond between two like atoms of a non-metal or metalloid to those atoms.", "Electrons between the atoms, as in an electride, count as an atom's unless the density has a maximum there.", "The values leave out spin–orbit coupling."], "caution": "The crystal's structure or ground state is in some doubt; see the notes after the results.", "structure": {"cell": {"a": 10, "c": 9.927}, "sites": [["Ba", "16e", 0.0737, 0.1728, 0.3136], ["Sb", "4a", 0, 0, 0], ["P", "8d", 0.3747, 0.25, 0.125]], "relaxed_in": "r²SCAN+rVV10", "starting_structure": "a calculated one from the Alexandria database"}, "values": {"mean_charges_e": {"Ba": 1.27, "Sb": -1.59, "P": -1.75}, "mean_basin_volumes_Å3": {"Ba": 29.0, "Sb": 49.9, "P": 41.1}}, "ground_state": {"method": "r²SCAN+rVV10", "program": "our DFT code", "energy_above_hull_meV_per_atom": 85, "magnetic_order": "ferromagnetic", "kind_of_order_is_decided_in_this_method": false}, "notes_on_the_results": {"notes": ["The remaining notes are on the crystal's structure and ground state.", "The magnetic order is undecided, since the lowest states are too close to rank with confidence. DFT often gives a metal weak moments that the real one lacks, so this one's may not be real.", "The moments vanish in a run with spin–orbit coupling, so the magnetic order that is given may exist only without it."]}, "run_times": {"this_property": ["Our DFT code, r²SCAN+rVV10 single point with Bader charges (14 atoms, 192 k-points, spin-polarised): 86 s on 16 vCPUs (AMD EPYC)."]}}